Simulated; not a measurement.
{"formula": "BaCaMnTe3", "space_group": "Cmcm", "property": "surface energy and band edges", "of": {"face": "(0 0 1)", "termination": "half a plane of Ca, with Te at 0.76 Å beneath it as cut"}, "method": {"name": "r²SCAN+rVV10 on a slab, with HSE06 for the band edges that are marked so", "program": "dft", "known_error": "Magnets with a gap are untested, and on ten faces of other crystals ionisation energies were on average 0.8 eV too low in r²SCAN and 0.4 eV off in HSE06, and up to 1.7 and 1.1 too low."}, "notes": ["The slab was started in the crystal's magnetic order, and no other was tried at the face.", "The band edges are the crystal's own, and leave out the face's states in the gap.", "The moments are sizes, for each element's outermost atoms, however deep those lie. Each is within a sphere whose radius is about 0.4 of its atom's shortest bond, so a change in that bond at the face changes the value by that alone.", "The cut leaves half of one plane on each side, and a face that ends in a whole plane can have very different values.", "The cut breaks 8.8 Ca–Te (3.12 to 3.19 Å) and 5.8 Ba–Te (4.04 Å) bonds per nm², for the two new faces together.", "The slab's atoms weren't shaken in DFT, so any distortion that orders the orbitals at the face may have been missed. In our tests with a U on six faces whose ions have a choice of orbitals, shaking lowered two surface energies, by 12 and 23%.", "The slab is bare and stoichiometric. A learned potential (PET-OMat) chose its cut and starting positions, from which r²SCAN+rVV10 relaxed it, with its middle held. A reconstruction may have been missed.", "The remaining notes are on the crystal's structure and ground state.", "Without a U, the gap in r²SCAN+rVV10 of a compound with moments on an open d shell can be several times too narrow.", "With spin–orbit coupling a gap in r²SCAN+rVV10 is usually too narrow, so it needn't be nearer the real one than the gap without.", "r²SCAN+rVV10 can choose the wrong magnetic order, or give one to a crystal that really has none."], "caution": "Some of these results are doubtful; see the notes after them.", "structure": {"cell": {"a": 4.559, "b": 15.016, "c": 11.677}, "sites": [["Ba", "4c", 0, 0.2487, 0.25], ["Ca", "4a", 0, 0, 0], ["Mn", "4c", 0, 0.532, 0.25], ["Te", "4c", 0, 0.9273, 0.25], ["Te", "8f", 0, 0.3604, 0.565]], "relaxed_in": "r²SCAN+rVV10", "starting_structure": "a calculated one from the Open Quantum Materials Database", "slab": {"atoms": 48, "thickness_A": 23.4, "surface_cell": {"a": 7.85, "b": 9.12, "gamma": 73.1}}}, "values": {"surface_energy_J_per_m2": 0.59, "ionisation_energy_eV": 4.47, "electron_affinity_eV": 2.89, "ionisation_energy_hse06_eV": 4.7, "electron_affinity_hse06_eV": 2.65, "gap_at_face_eV": 1.35, "filled_surface_states_above_valence_top_eV": 0.23, "tensile_surface_stress_averaged_over_directions_N_per_m": 0.0, "outer_atoms_move_out_from_slab_middle_A": {"Ca": -0.19}, "moment_within_spheres_of_topmost_atoms_μB": {"Mn": 4.29}, "their_moment_within_spheres_in_the_crystal_μB": {"Mn": 4.28}}, "ground_state": {"method": "r²SCAN+rVV10", "program": "dft", "energy_above_hull_meV_per_atom": 10, "magnetic_order": "antiferromagnetic"}, "notes_on_the_results": {"notes": ["Those differ slightly, which adds to the error of any difference between the runs, and can by itself fail a check.", "The values leave out spin–orbit coupling, which takes the crystal's gap from 1.58 to 1.37 eV, and can move both band edges.", "The remaining notes are on the crystal's structure and ground state.", "The ground state's band edges weren't searched for again with spin–orbit coupling, so its gap with that may be too wide."]}, "run_times": {"this_property": ["The learned potential PET-OMat, first guess at the structure, which DFT may not use (24 atoms): 7 s on 4 vCPUs (Intel Xeon).", "The learned potential PET-OMat, screening and relaxations of candidate slabs, 4 runs: from 6 s (at most 96 atoms) to 5.0 min (at most 96 atoms, 12 faces) on 16 vCPUs (AMD EPYC), summing to 7.8 min.", "r²SCAN+rVV10 relaxation in a fixed cell, 4 runs (spin-polarised, cell with vacuum): from 63 s (24 atoms, 6 k-points, 6 steps) to 3.4 min (72 atoms, 4 k-points, 5 steps) on 16 vCPUs (Intel Xeon), summing to 10 min.", "r²SCAN+rVV10 relaxation in a fixed cell, 4 runs (2 k-points, spin-polarised, cell with vacuum): from 2.8 min (120 atoms, 7 steps) to 9.8 min (192 atoms, 6 steps) on 32 vCPUs (Intel Xeon), summing to 29 min.", "r²SCAN+rVV10 single point, 11 runs (spin-polarised): from 13 s (24 atoms, 4 k-points, cell with vacuum) to 4.2 min (72 atoms, 4 k-points, cell with vacuum) on 16 vCPUs (Intel Xeon), summing to 16 min.", "r²SCAN+rVV10 single point, 3 runs (spin-polarised, cell with vacuum): from 4.0 min (192 atoms, 2 k-points) to 6.3 min (192 atoms, 3 k-points) on 32 vCPUs (Intel Xeon), summing to 16 min.", "r²SCAN+rVV10 single point with band energies, 3 runs (spin-polarised): from 20 s (24 atoms, 12 k-points, bands at 1 k-point) to 6.6 min (72 atoms, 4 k-points, bands at 12 k-points, cell with vacuum) on 16 vCPUs (Intel Xeon), summing to 12 min.", "r²SCAN+rVV10 single point with band energies, 2 runs (192 atoms, bands at 9 k-points, spin-polarised, cell with vacuum): 12 min (3 k-points) and 19 min (2 k-points) on 32 vCPUs.", "HSE06 single point with band energies (24 atoms, 12 k-points, bands at 1 k-point, spin-polarised): 55 s on 32 vCPUs (Intel Xeon).", "PBEsol+U single point (24 atoms, 4 k-points, spin-polarised): 16 s on 4 vCPUs (AMD EPYC).", "HSE06 single point (24 atoms, 12 k-points, spin-polarised): 8.9 min on 32 vCPUs (AMD EPYC).", "HSE06 single point, 2 runs (4 k-points, spin-polarised, cell with vacuum): 2.7 min (24 atoms) and 17 min (48 atoms) on 16 vCPUs (Intel Xeon).", "Together these used 64 vCPU-hours.", "These runs were for 4 cuts of its faces together."]}}